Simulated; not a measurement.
{"formula": "MnW(PO4)2", "space_group": "P2_1/m", "property": "band gap", "method": {"name": "HSE06, without phonons or spin–orbit coupling", "program": "dft", "known_error": "In our tests on 44 magnetic insulators of 3d metals, HSE06 missed the measured gap, mostly an edge of absorption, by 0.7 eV on average, and was usually too wide."}, "notes": ["Spin–orbit coupling, which is left out, may change this gap.", "An atomic sphere holds only a third to three quarters of a 4d or 5d ion's spin.", "Coordinates of k are in the reciprocal axes of the conventional cell.", "The remaining notes are on the crystal's structure and ground state.", "The gap in r²SCAN+U may be too narrow, but a U on Mo or W can also open a gap in a crystal that is really a metal.", "The magnetic orders were compared without spin–orbit coupling, which is strong on W, and can change which is lowest.", "r²SCAN+U can choose the wrong magnetic order, or give one to a crystal that really has none."], "caution": "Some of these results are doubtful; see the notes after them.", "values": {"band_gap_eV": 1.81, "gap_type": "indirect", "valence_top_at": "Γ", "conduction_bottom_at": "zone-boundary point k = (0.5, 0, 0)", "least_direct_gap_eV": 1.89, "least_direct_gap_at": "Γ", "band_gap_with_spin_orbit_eV": null, "sizes_of_the_largest_moments_within_atomic_spheres_μB": {"Mn": 4.14, "W": 0.94}}, "structure": {"cell": {"a": 4.919, "b": 5.934, "c": 10.066, "beta": 92.6}, "sites": [["Mn", "2e", 0.0707, 0.25, 0.2234], ["W", "2e", 0.4265, 0.25, 0.7168], ["P", "2e", 0.6079, 0.25, 0.4169], ["P", "2e", 0.8658, 0.25, 0.9046], ["O", "2e", 0.1616, 0.25, 0.8685], ["O", "2e", 0.3043, 0.25, 0.3978], ["O", "2e", 0.6996, 0.25, 0.5631], ["O", "2e", 0.8369, 0.25, 0.0514], ["O", "4f", 0.2953, 0.5531, 0.1695], ["O", "4f", 0.2607, 0.5449, 0.6578]], "relaxed_in": "r²SCAN+U (U = 1.7 eV on Mn and 3 eV on W)", "starting_structure": "a calculated one from the Materials Project"}, "ground_state": {"method": "r²SCAN+U", "program": "dft", "energy_above_hull_meV_per_atom": 56, "band_gap_eV": 2.0, "band_gap_with_spin_orbit_eV": 1.98, "magnetic_order": "antiferromagnetic"}, "notes_on_the_results": {"notes": ["HSE06 can hold up moments and open a false gap in a compound of a 4d or 5d metal that is really a metal, as many ruthenates and molybdates are.", "HSE06 with spin–orbit coupling isn't set up here for magnets. The change that the coupling makes in r²SCAN+U would leave a gap of 1.80 eV, but what it does to this partly filled shell there needn't hold in HSE06.", "The remaining notes are on the crystal's structure and ground state.", "The lowest calculated mixture of competing phases rests on the fitted energy of W, with which that metal's compounds are usually off by 0.1 eV for each of its atoms, and seldom by over 0.3. Alloys and other metal-rich compounds of W are left out in r²SCAN+U, and one of them might lower the mixture."]}, "run_times": {"this_property": ["HSE06 single point with band energies (24 atoms, 30 k-points, bands at 7 k-points, spin-polarised): 82 s on 16 vCPUs (AMD EPYC).", "PBEsol+U single point, 2 runs (24 atoms, 12 k-points, spin-polarised): 11 to 15 s each on 4 vCPUs.", "PBEsol+U search for the lowest filling of the orbitals (24 atoms, 12 k-points, spin-polarised, light settings): 44 s on 4 vCPUs (AMD EPYC 9R45).", "HSE06 single point with band energies (24 atoms, 30 k-points, bands at 7 k-points, spin-polarised): 91 s on 16 vCPUs (Intel Xeon 6975P-C).", "Together these used 51 vCPU-minutes."]}}